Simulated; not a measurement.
{"formula": "Ni2BeSi2", "space_group": "P-3m1", "property": "electric field gradients and quadrupole couplings", "method": {"name": "r²SCAN", "program": "our DFT code", "known_error": "In our tests on 74 crystals, 83 quadrupole couplings of various elements lay typically 10% from the measured ones, and within 25% four times in five, though small ones can be far off."}, "notes": ["The gradients are for atoms at rest. Vzz is the tensor's principal value of largest size. A coupling is the size of eQVzz/h, for the isotope's tabulated quadrupole moment Q (Stone, IAEA, INDC(NDS)-0833, 2021).", "The gradient at Ni is less sure than the known error says. In our repeats of gradients over 0.3 × 10²¹ V/m² that passed our other checks, our DFT code's and VASP's sizes differed by over a quarter at 17 of 48 sites of Ni and 12 of 44 of Ir, against 4% of all others."], "caution": "Some of these results are doubtful; see the notes after them.", "values": {"sites": {"Ni": {"Vzz_1e21_V_per_m2": 3.0, "asymmetry": 0.0, "isotope": "61Ni", "quadrupole_coupling_size_MHz": 11.8, "highest_NQR_line_MHz": 5.88}, "Be": {"Vzz_1e21_V_per_m2": 0.55, "asymmetry": 0.0, "Vzz_axis": "along c", "isotope": "9Be", "quadrupole_coupling_size_MHz": 0.697, "highest_NQR_line_MHz": 0.349}, "Si": {"Vzz_1e21_V_per_m2": -3.07, "asymmetry": 0.0}}}, "structure": {"cell": {"a": 3.769, "c": 4.555}, "sites": [["Ni", "2d", "1/3", "2/3", 0.1561], ["Be", "1a", 0, 0, 0], ["Si", "2d", "1/3", "2/3", 0.6531]], "relaxed_in": "r²SCAN", "starting_structure": "a calculated one from the Alexandria database"}, "ground_state": {"method": "r²SCAN", "program": "our DFT code", "energy_above_hull_meV_per_atom": 0, "magnetic_order": "none"}, "notes_on_the_results": {"notes": ["At Ni and Si, a coarser mesh of k-points may change the gradient by up to a quarter, or by 0.04 × 10²¹ V/m² where it is small."]}, "run_times": {"this_property": ["Our DFT code, r²SCAN single point with electric field gradients (5 atoms, 7,776 k-points): 7 s on 16 vCPUs (Intel Xeon).", "Our DFT code, r²SCAN single point with electric field gradients (5 atoms, 4,046 k-points): 11 s on 4 vCPUs (Intel Xeon).", "Together these used 2.6 vCPU-minutes."]}}